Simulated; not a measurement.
{"series": "recombinative desorption, as the site changes (reaction: H* + H* → H₂(g); crystal: Si; face: (001)-2×1; cover of the other sites: none; strain: strained by −3.0% in its plane)", "what_changes": "the site", "about": "These values are gathered from the members' own records, and the series may have further members that aren't given here. A pair of members is compared in the methods that have both. The methods disagree on it if two put it in opposite orders, each by more than any stated margin, and it's otherwise too close to tell if one is within that margin. Signs are counted likewise. A percentage is null where the mean size is within the margin. Agreement between methods doesn't show that they're right.", "quantities": [{"quantity": "the barrier from the lowest earlier minimum on the surface to the saddle, in eV", "methods_and_checks": ["Plane-wave PAW DFT on slabs in the DFT code, with no zero-point terms. A learned potential proposed the structures, r²SCAN+rVV10 converged them, and any other method is a single point on those. This sort of step missed our check against measurements. Against 6 measured barriers to the desorption of H₂ from Si, Ge and diamond, and of HCl and HBr from Ge, with zero-point terms added and the lowest of our mechanisms for each, r²SCAN+rVV10 was off by 0.33 eV on average (15% of their mean size), and too high in 4. On the same structures the error was 0.34 eV (15%) in HSE06-D3(BJ), 0.43 eV (19%) in rev-vdW-DF2, 0.49 eV (21%) in RPBE. Of 8 differences over 0.3 eV between those cases, r²SCAN+rVV10 had the right sign in 8, and was off by 0.63 eV (39%) on average. Most of the references rest on desorption peaks with an assumed prefactor, and are uncertain by about 15%. The largest misses, on diamond, are each for one mechanism. RPBE has no dispersion term, so can put a state that dispersion binds, as it does a large adsorbed molecule, far too high. The methods' agreement is therefore also counted without it."], "members": [{"member": "at neighbouring atoms of two dimers in one row (Si–H and Si–H)", "note": "Its own record lists a doubt.", "r²SCAN+rVV10": 2.04, "HSE06-D3(BJ)": 1.96, "rev-vdW-DF2": 1.63, "RPBE": 1.66}, {"member": "at the two atoms of one dimer (Si–H and Si–H)", "r²SCAN+rVV10": 2.45, "HSE06-D3(BJ)": 2.41, "rev-vdW-DF2": 2.29, "RPBE": 2.29}], "agreement": {"margin": 0.03, "all methods but RPBE": {"on_each_member's_sign": {"agree": 2, "disagree": 0}, "on_each_pair's_order": {"agree": 1, "disagree": 0}}, "all methods": {"on_each_member's_sign": {"agree": 2, "disagree": 0}, "on_each_pair's_order": {"agree": 1, "disagree": 0}}, "HSE06-D3(BJ) against r²SCAN+rVV10": {"on_each_member's_sign": {"agree": 2, "disagree": 0}, "on_each_pair's_order": {"agree": 1, "disagree": 0}, "mean_difference": -0.06, "mean_absolute_difference_as_percent_of_the_mean_size": 2.7, "mean_absolute_difference_in_changes_between_members_as_percent_of_their_mean_size": 9.8}, "rev-vdW-DF2 against r²SCAN+rVV10": {"on_each_member's_sign": {"agree": 2, "disagree": 0}, "on_each_pair's_order": {"agree": 1, "disagree": 0}, "mean_difference": -0.285, "mean_absolute_difference_as_percent_of_the_mean_size": 12.7, "mean_absolute_difference_in_changes_between_members_as_percent_of_their_mean_size": 61.0}, "RPBE against r²SCAN+rVV10": {"on_each_member's_sign": {"agree": 2, "disagree": 0}, "on_each_pair's_order": {"agree": 1, "disagree": 0}, "mean_difference": -0.27, "mean_absolute_difference_as_percent_of_the_mean_size": 12.0, "mean_absolute_difference_in_changes_between_members_as_percent_of_their_mean_size": 53.7}}}, {"quantity": "the largest rise on the whole way from the reactants to the products, any desorption included, in eV", "methods_and_checks": ["Plane-wave PAW DFT on slabs in the DFT code, with no zero-point terms. A learned potential proposed the structures, r²SCAN+rVV10 converged them, and any other method is a single point on those. This sort of step missed our check against measurements. Against 6 measured barriers to the desorption of H₂ from Si, Ge and diamond, and of HCl and HBr from Ge, with zero-point terms added and the lowest of our mechanisms for each, r²SCAN+rVV10 was off by 0.33 eV on average (15% of their mean size), and too high in 4. On the same structures the error was 0.34 eV (15%) in HSE06-D3(BJ), 0.43 eV (19%) in rev-vdW-DF2, 0.49 eV (21%) in RPBE. Of 8 differences over 0.3 eV between those cases, r²SCAN+rVV10 had the right sign in 8, and was off by 0.63 eV (39%) on average. Most of the references rest on desorption peaks with an assumed prefactor, and are uncertain by about 15%. The largest misses, on diamond, are each for one mechanism. RPBE has no dispersion term, so can put a state that dispersion binds, as it does a large adsorbed molecule, far too high. The methods' agreement is therefore also counted without it."], "members": [{"member": "at neighbouring atoms of two dimers in one row (Si–H and Si–H)", "note": "Its own record lists a doubt.", "r²SCAN+rVV10": 2.04, "HSE06-D3(BJ)": 1.96, "rev-vdW-DF2": 1.63, "RPBE": 1.66}, {"member": "at the two atoms of one dimer (Si–H and Si–H)", "r²SCAN+rVV10": 2.45, "HSE06-D3(BJ)": 2.41, "rev-vdW-DF2": 2.29, "RPBE": 2.29}], "agreement": {"margin": 0.03, "all methods but RPBE": {"on_each_member's_sign": {"agree": 2, "disagree": 0}, "on_each_pair's_order": {"agree": 1, "disagree": 0}}, "all methods": {"on_each_member's_sign": {"agree": 2, "disagree": 0}, "on_each_pair's_order": {"agree": 1, "disagree": 0}}, "HSE06-D3(BJ) against r²SCAN+rVV10": {"on_each_member's_sign": {"agree": 2, "disagree": 0}, "on_each_pair's_order": {"agree": 1, "disagree": 0}, "mean_difference": -0.06, "mean_absolute_difference_as_percent_of_the_mean_size": 2.7, "mean_absolute_difference_in_changes_between_members_as_percent_of_their_mean_size": 9.8}, "rev-vdW-DF2 against r²SCAN+rVV10": {"on_each_member's_sign": {"agree": 2, "disagree": 0}, "on_each_pair's_order": {"agree": 1, "disagree": 0}, "mean_difference": -0.285, "mean_absolute_difference_as_percent_of_the_mean_size": 12.7, "mean_absolute_difference_in_changes_between_members_as_percent_of_their_mean_size": 61.0}, "RPBE against r²SCAN+rVV10": {"on_each_member's_sign": {"agree": 2, "disagree": 0}, "on_each_pair's_order": {"agree": 1, "disagree": 0}, "mean_difference": -0.27, "mean_absolute_difference_as_percent_of_the_mean_size": 12.0, "mean_absolute_difference_in_changes_between_members_as_percent_of_their_mean_size": 53.7}}}, {"quantity": "the reaction energy, in eV", "methods_and_checks": ["Plane-wave PAW DFT on slabs in the DFT code, with no zero-point terms. A learned potential proposed the structures, r²SCAN+rVV10 converged them, and any other method is a single point on those. This sort of step missed our check against measurements. Against 6 measured barriers to the desorption of H₂ from Si, Ge and diamond, and of HCl and HBr from Ge, with zero-point terms added and the lowest of our mechanisms for each, r²SCAN+rVV10 was off by 0.33 eV on average (15% of their mean size), and too high in 4. On the same structures the error was 0.34 eV (15%) in HSE06-D3(BJ), 0.43 eV (19%) in rev-vdW-DF2, 0.49 eV (21%) in RPBE. Of 8 differences over 0.3 eV between those cases, r²SCAN+rVV10 had the right sign in 8, and was off by 0.63 eV (39%) on average. Most of the references rest on desorption peaks with an assumed prefactor, and are uncertain by about 15%. The largest misses, on diamond, are each for one mechanism. RPBE has no dispersion term, so can put a state that dispersion binds, as it does a large adsorbed molecule, far too high. The methods' agreement is therefore also counted without it."], "members": [{"member": "at neighbouring atoms of two dimers in one row (Si–H and Si–H)", "note": "Its own record lists a doubt.", "r²SCAN+rVV10": 1.8, "HSE06-D3(BJ)": 1.72, "rev-vdW-DF2": 1.35, "RPBE": 1.19}, {"member": "at the two atoms of one dimer (Si–H and Si–H)", "r²SCAN+rVV10": 2.02, "HSE06-D3(BJ)": 1.98, "rev-vdW-DF2": 1.75, "RPBE": 1.59}], "agreement": {"margin": 0.03, "all methods but RPBE": {"on_each_member's_sign": {"agree": 2, "disagree": 0}, "on_each_pair's_order": {"agree": 1, "disagree": 0}}, "all methods": {"on_each_member's_sign": {"agree": 2, "disagree": 0}, "on_each_pair's_order": {"agree": 1, "disagree": 0}}, "HSE06-D3(BJ) against r²SCAN+rVV10": {"on_each_member's_sign": {"agree": 2, "disagree": 0}, "on_each_pair's_order": {"agree": 1, "disagree": 0}, "mean_difference": -0.06, "mean_absolute_difference_as_percent_of_the_mean_size": 3.1, "mean_absolute_difference_in_changes_between_members_as_percent_of_their_mean_size": 18.2}, "rev-vdW-DF2 against r²SCAN+rVV10": {"on_each_member's_sign": {"agree": 2, "disagree": 0}, "on_each_pair's_order": {"agree": 1, "disagree": 0}, "mean_difference": -0.36, "mean_absolute_difference_as_percent_of_the_mean_size": 18.8, "mean_absolute_difference_in_changes_between_members_as_percent_of_their_mean_size": 81.8}, "RPBE against r²SCAN+rVV10": {"on_each_member's_sign": {"agree": 2, "disagree": 0}, "on_each_pair's_order": {"agree": 1, "disagree": 0}, "mean_difference": -0.52, "mean_absolute_difference_as_percent_of_the_mean_size": 27.2, "mean_absolute_difference_in_changes_between_members_as_percent_of_their_mean_size": 81.8}}}]}